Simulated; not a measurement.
{"material": "amorphous SiO₂/largely crystalline HfO₂ with an oxide layer of 75% Ac and 25% Gd", "family": "dipole layers between amorphous silica and largely crystalline hafnia", "design": {"dopant": "Gd", "codopant": "Ac", "share": 75}, "added_cations_1e14_per_cm2": {"Ac": 5.44, "Gd": 1.81}, "method": "Learned potentials made this structure. NEP89 quenched the two films, and PET-MAD relaxed them, and then, with every mass set to 25 u, melted the middle of the stack at 5000 K, held it at 3200 K for 4.5 ps, cooled it to 1400 K in 9 ps and then to 100 K, and relaxed it. r²SCAN in VASP at 420 eV (PAW, Γ point, dipole correction) then relaxed it for up to 12 steps, towards 0.12 eV/Å. Atoms tagged 0 stayed where the potentials put them, and those tagged 2 moved as one body. A threshold shift is the vacuum step of a blank, which is the same stack with a layer of HfO₂, less this stack's. The learned potential is poor for open 4f shells, so it melted Y in place of Gd, and only the DFT relaxation tells the two apart. There Gd is trivalent, with its 4f electrons held in the core, so their levels are left out of the gap. Our DFT code has no PAW file of Eu, Gd or Yb with 4f in the core, so VASP calculated these cells. The undoped ones are our DFT code's.", "check_against_measurements": "This method missed its check: for six elements, differences between mean shifts were 0.32 V off, where 0.25 was allowed and predicting no change gives 0.44. That supports a large change's direction, and not its size. The other quantities are unchecked. No measured shift was compared for Ac. Measured with Gd alone, in other stacks: about −0.35 V from a cap of unknown dose, though +0.11 V without the gate's silicon overlayer (Caraveo-Frescas et al., Applied Physics Letters, 2012).", "limits": "There is no silicon channel, gate metal or fixed charge, and the layer was put at the interface by hand. The potentials have no explicit long-range electrostatics. PET-MAD's energies favour large dipoles more than r²SCAN's do, so it probably exaggerates differences between layers. The slab's free faces can set its gap. The melt's height is fixed by an assumed volume for each oxide, which the added thickness mostly repeats.", "note": "This is one small glass. Its step scatters from glass to glass by 0.6 to 1.2 V, depending on the layer, so only the mean of many is a prediction. A state's shares are of its weight inside VASP's PAW spheres, and another division would give other shares.", "zero_of_the_shifts": "The blank only adds HfO₂ to HfO₂, which should shift nothing, yet its vacuum step lies 0.26 ± 0.05 V from that of the stack with no layer, for an unknown cause. So the zero of these shifts is unsure by about that much, and those from the blank were mostly more negative than the measured ones.", "threshold_shift_of_all_cells_V": {"mean": -0.62, "standard_error": 0.065, "cells": 128, "mean_from_the_stack_with_no_layer": -0.355}, "r2SCAN": {"vacuum_step_hafnia_less_silica_eV": -1.226, "slab_gap_eV": 3.485, "highest_filled_state_shares": {"O": 0.9, "Si": 0.0, "Hf": 0.01, "Ac": 0.08, "Gd": 0.0}, "lowest_empty_state_shares": {"O": 0.2, "Si": 0.01, "Hf": 0.66, "Ac": 0.1, "Gd": 0.03}, "threshold_shift_V": -0.603, "largest_force_left_eV_per_angstrom": 0.707, "dopants": {"Ac": {"effective_coordination_number": 5.18, "oxygen_bond_angstrom": 2.52, "share_of_its_oxygens_on_Si": 0.5, "share_of_its_oxygens_on_Hf": 0.42}, "Gd": {"effective_coordination_number": 5.02, "oxygen_bond_angstrom": 2.29, "share_of_its_oxygens_on_Si": 0.64, "share_of_its_oxygens_on_Hf": 0.36}}, "Si_O_Si_bridges": 42, "oxygens_on_one_Si": 12, "O_O_bonds": 0}, "structure_from_the_learned_potentials": {"cell_angstrom": [10.5, 10.5, 30.0], "elements": "O O Si O O Si O O O O Si Si O Si O O Si Si Si O Si O O O Si Si O O O O Si Si O O O O Si O O O O O Si O Si Si O Si O O O O Si O O O O O O O O Si O Si Si Si O O Si O O O O O Hf O O O O O O Hf Hf Hf Hf O Hf Hf O O O O O O O Hf O Hf O O O O O O Hf O Hf Hf O O Hf O Hf O O O O O Hf Hf Hf O O Hf O O O Hf O O O Hf Hf O O Hf O O O O Hf Hf O O O Ac O O O Ac O Gd Ac Ac O O O O Ac Ac O Gd O O", "tags": "10011100110111100111001010010100011010000001010000110001011001111111010121122121211112211111222221211221122211222122111111112222111221221211222211111111111111111111", "positions_angstrom": [[2.171, 4.984, 12.08], [4.109, 6.675, 7.57], [1.584, 4.051, 8.093], [8.959, 10.422, 12.333], [6.686, 6.334, 11.444], [2.496, 5.721, 10.652], [2.352, 7.379, 5.817], [8.678, 5.124, 7.71], [3.312, 1.786, 10.286], [8.789, 3.447, 9.806], [1.629, 8.667, 6.537], [8.168, 6.456, 12.212], [0.506, 9.086, 12.849], [1.546, 8.648, 9.749], [6.5, 10.004, 12.646], [1.655, 8.47, 8.164], [7.398, 9.168, 8.626], [1.219, 10.307, 13.764], [6.48, 10.48, 11.041], [3.666, 5.368, 14.304], [3.836, 0.393, 6.395], [2.869, 3.189, 7.625], [1.69, 9.323, 14.943], [0.127, 3.354, 7.929], [2.25, 4.884, 13.747], [7.943, 5.652, 6.346], [7.91, 9.407, 5.526], [0.098, 9.209, 10.297], [6.96, 10.434, 7.706], [1.803, 7.167, 10.428], [5.672, 6.67, 7.99], [6.789, 10.482, 6.085], [5.194, 10.15, 5.845], [2.64, 9.781, 10.044], [2.401, 0.631, 13.022], [5.534, 3.272, 6.751], [9.819, 9.163, 11.724], [0.074, 8.82, 6.049], [6.182, 8.06, 8.686], [6.534, 6.389, 6.659], [7.602, 4.289, 5.474], [2.514, 9.981, 6.143], [3.943, 3.288, 6.396], [5.073, 10.248, 10.318], [9.007, 8.393, 6.252], [7.867, 10.377, 13.582], [3.984, 0.674, 8.001], [2.973, 6.073, 6.564], [8.116, 2.613, 7.377], [3.692, 1.853, 5.641], [9.218, 5.369, 11.569], [1.898, 4.516, 9.679], [9.042, 3.619, 8.225], [3.614, 4.779, 5.742], [7.008, 1.477, 5.441], [0.905, 5.494, 14.409], [8.846, 6.849, 5.699], [4.103, 5.988, 10.703], [8.021, 6.404, 13.799], [8.65, 8.45, 7.85], [5.913, 5.393, 8.958], [3.748, 0.411, 9.614], [7.918, 3.355, 12.386], [9.135, 3.77, 11.345], [6.421, 2.798, 11.955], [5.631, 5.435, 10.562], [8.886, 7.863, 11.82], [5.7, 3.922, 11.054], [7.038, 2.917, 6.211], [7.601, 9.678, 10.144], [1.665, 5.462, 7.315], [5.464, 2.434, 13.154], [0.372, 5.994, 24.553], [9.315, 4.246, 18.913], [2.735, 4.283, 20.415], [8.012, 7.735, 22.544], [5.292, 0.74, 22.739], [1.588, 6.0, 19.869], [8.057, 2.483, 24.498], [3.959, 9.506, 20.907], [0.367, 2.494, 24.558], [5.354, 9.487, 19.298], [2.849, 7.638, 20.433], [0.14, 5.902, 18.339], [7.319, 6.541, 17.679], [0.365, 9.496, 24.559], [6.764, 4.234, 24.126], [8.053, 7.751, 20.445], [9.024, 0.766, 18.832], [3.851, 0.547, 18.808], [9.081, 6.01, 21.017], [4.839, 2.672, 16.885], [8.012, 4.232, 22.54], [8.056, 9.48, 24.504], [5.291, 4.24, 22.736], [1.514, 7.745, 24.13], [0.042, 0.742, 22.742], [2.48, 0.795, 20.318], [2.762, 7.751, 22.543], [3.91, 2.343, 20.785], [5.965, 6.114, 16.404], [8.012, 0.731, 22.546], [5.291, 7.743, 22.738], [9.096, 2.451, 20.884], [5.01, 2.334, 18.826], [0.04, 7.744, 22.743], [4.176, 2.49, 23.025], [6.763, 7.735, 24.128], [4.004, 7.971, 18.813], [6.4, 0.659, 18.705], [1.512, 0.744, 24.133], [8.061, 5.979, 24.499], [9.428, 2.489, 23.027], [6.674, 2.796, 19.998], [5.615, 2.488, 24.553], [2.808, 9.496, 24.503], [3.995, 4.146, 18.915], [1.438, 2.682, 20.2], [8.053, 4.272, 20.448], [10.292, 9.613, 19.012], [0.017, 2.578, 18.553], [1.118, 0.747, 18.666], [7.045, 5.929, 19.556], [7.75, 0.888, 20.385], [2.763, 4.242, 22.54], [2.813, 5.995, 24.494], [2.81, 2.498, 24.501], [9.43, 5.988, 23.027], [7.85, 1.232, 14.479], [9.204, 9.553, 20.81], [3.907, 5.976, 20.976], [9.426, 9.491, 23.03], [6.761, 0.735, 24.13], [6.712, 9.461, 20.719], [5.619, 5.988, 24.55], [4.18, 5.991, 23.021], [9.553, 7.627, 19.083], [0.042, 4.239, 22.742], [1.537, 9.2, 20.007], [3.715, 7.461, 15.958], [1.517, 4.242, 24.128], [4.175, 9.492, 23.028], [5.614, 9.488, 24.556], [2.762, 0.749, 22.546], [0.161, 0.869, 14.351], [3.478, 5.322, 16.773], [1.112, 4.124, 17.765], [8.023, 9.225, 14.735], [9.092, 6.161, 16.854], [2.729, 9.198, 16.975], [1.262, 7.01, 17.163], [2.061, 2.485, 11.798], [9.893, 3.034, 14.499], [10.162, 7.544, 15.112], [9.94, 9.424, 17.032], [6.802, 1.549, 11.002], [9.641, 2.207, 16.73], [2.12, 3.249, 13.961], [5.496, 7.76, 14.626], [4.268, 1.554, 14.856], [6.93, 8.368, 18.352], [8.416, 0.37, 16.584], [4.807, 9.907, 15.617], [10.425, 2.995, 11.899]]}, "structure_after_r2SCAN": {"cell_angstrom": [10.5, 10.5, 30.0], "elements": "O O Si O O Si O O O O Si Si O Si O O Si Si Si O Si O O O Si Si O O O O Si Si O O O O Si O O O O O Si O Si Si O Si O O O O Si O O O O O O O O Si O Si Si Si O O Si O O O O O Hf O O O O O O Hf Hf Hf Hf O Hf Hf O O O O O O O Hf O Hf O O O O O O Hf O Hf Hf O O Hf O Hf O O O O O Hf Hf Hf O O Hf O O O Hf O O O Hf Hf O O Hf O O O O Hf Hf O O O Ac O O O Ac O Gd Ac Ac O O O O Ac Ac O Gd O O", "tags": "10011100110111100111001010010100011010000001010000110001011001111111010121122121211112211111222221211221122211222122111111112222111221221211222211111111111111111111", "positions_angstrom": [[2.12, 4.918, 12.032], [4.109, 6.675, 7.57], [1.584, 4.051, 8.093], [9.052, 10.334, 12.301], [6.684, 6.348, 11.43], [2.496, 5.654, 10.646], [2.352, 7.379, 5.817], [8.678, 5.124, 7.71], [3.215, 1.753, 10.325], [8.804, 3.388, 9.795], [1.629, 8.667, 6.537], [8.202, 6.394, 12.137], [0.638, 8.924, 12.799], [1.597, 8.607, 9.75], [6.544, 9.974, 12.629], [1.655, 8.47, 8.164], [7.398, 9.168, 8.626], [1.466, 10.066, 13.712], [6.526, 10.494, 11.034], [3.821, 5.37, 14.005], [3.836, 0.393, 6.395], [2.869, 3.189, 7.625], [1.652, 9.197, 15.055], [0.127, 3.354, 7.929], [2.399, 4.739, 13.636], [7.943, 5.652, 6.346], [7.91, 9.407, 5.526], [0.144, 9.179, 10.278], [6.96, 10.434, 7.706], [1.854, 7.14, 10.428], [5.672, 6.67, 7.99], [6.789, 10.482, 6.085], [5.194, 10.15, 5.845], [2.698, 9.733, 10.038], [2.845, 0.14, 13.059], [5.534, 3.272, 6.751], [9.903, 9.072, 11.717], [0.074, 8.82, 6.049], [6.182, 8.06, 8.686], [6.534, 6.389, 6.659], [7.602, 4.289, 5.474], [2.514, 9.981, 6.143], [3.943, 3.288, 6.396], [5.107, 10.32, 10.322], [9.007, 8.393, 6.252], [7.964, 10.194, 13.539], [3.984, 0.674, 8.001], [2.973, 6.073, 6.564], [8.116, 2.613, 7.377], [3.692, 1.853, 5.641], [9.237, 5.374, 11.396], [1.89, 4.545, 9.626], [9.042, 3.619, 8.225], [3.614, 4.779, 5.742], [7.008, 1.477, 5.441], [1.048, 5.205, 14.421], [8.846, 6.849, 5.699], [4.109, 5.919, 10.708], [8.082, 6.225, 13.723], [8.65, 8.45, 7.85], [5.913, 5.393, 8.958], [3.752, 0.427, 9.624], [8.043, 3.367, 12.402], [9.228, 3.757, 11.31], [6.54, 2.829, 11.982], [5.641, 5.404, 10.559], [8.926, 7.813, 11.819], [5.832, 3.9, 11.015], [7.038, 2.917, 6.211], [7.623, 9.671, 10.135], [1.665, 5.462, 7.315], [5.616, 2.543, 13.214], [0.508, 5.354, 24.418], [9.712, 3.564, 18.887], [2.933, 3.653, 20.281], [8.148, 7.095, 22.409], [5.428, 0.1, 22.604], [1.814, 5.333, 19.668], [8.193, 1.843, 24.364], [4.127, 8.886, 20.807], [0.503, 1.854, 24.423], [5.573, 8.853, 19.249], [3.016, 7.002, 20.282], [0.37, 5.306, 18.116], [7.508, 5.851, 17.527], [0.501, 8.856, 24.424], [6.9, 3.594, 23.991], [8.268, 7.142, 20.288], [9.305, 0.219, 18.779], [4.116, -0.046, 18.749], [9.184, 5.38, 20.898], [5.257, 2.052, 16.802], [8.148, 3.592, 22.406], [8.193, 8.84, 24.369], [5.428, 3.599, 22.601], [1.65, 7.105, 23.995], [0.178, 0.102, 22.607], [2.684, 0.167, 20.162], [2.898, 7.111, 22.408], [4.085, 1.739, 20.706], [6.206, 5.418, 16.233], [8.148, 0.091, 22.411], [5.428, 7.103, 22.603], [9.247, 1.798, 20.851], [5.243, 1.732, 18.716], [0.176, 7.104, 22.608], [4.312, 1.85, 22.89], [6.899, 7.095, 23.994], [4.272, 7.346, 18.782], [6.672, -0.044, 18.52], [1.648, 0.104, 23.998], [8.198, 5.339, 24.364], [9.564, 1.849, 22.892], [6.918, 2.102, 19.854], [5.752, 1.848, 24.418], [2.944, 8.856, 24.368], [4.137, 3.461, 18.748], [1.667, 2.036, 19.992], [8.319, 3.596, 20.3], [10.473, 9.004, 18.84], [0.335, 1.969, 18.278], [1.365, 0.089, 18.445], [7.268, 5.01, 19.259], [7.972, 0.268, 20.272], [2.899, 3.602, 22.405], [2.949, 5.354, 24.359], [2.946, 1.858, 24.367], [9.566, 5.348, 22.892], [7.848, 0.997, 14.504], [9.394, 8.89, 20.656], [4.069, 5.33, 20.863], [9.562, 8.851, 22.895], [6.897, 0.094, 23.995], [6.9, 8.897, 20.667], [5.755, 5.348, 24.415], [4.316, 5.351, 22.886], [9.785, 6.967, 18.982], [0.178, 3.599, 22.607], [1.75, 8.557, 19.808], [4.036, 6.863, 16.059], [1.653, 3.602, 23.993], [4.311, 8.852, 22.894], [5.75, 8.848, 24.422], [2.899, 0.108, 22.412], [0.571, 0.925, 13.809], [3.733, 4.647, 16.544], [1.306, 3.526, 17.422], [8.224, 8.993, 14.593], [9.291, 5.486, 16.711], [3.04, 8.669, 16.902], [1.405, 6.582, 17.087], [2.036, 2.103, 12.084], [9.935, 2.871, 14.538], [10.262, 7.274, 15.052], [9.796, 8.823, 16.974], [6.904, 1.544, 11.063], [9.818, 1.616, 16.588], [2.516, 3.118, 13.956], [5.644, 7.156, 14.46], [4.781, 0.966, 14.662], [7.124, 7.595, 18.476], [8.337, -0.072, 16.592], [5.151, 9.332, 15.606], [10.515, 3.021, 11.877]]}, "run_times": ["melt and quench of 2 cells with the learned potential PET-MAD, 64 runs (164 atoms): 2,941 to 5,178 s each on 4 vCPUs (AMD EPYC, Intel Xeon).", "r²SCAN relaxation in VASP, 128 runs (164 atoms): 1,108 to 4,688 s each on 16 vCPUs (AMD EPYC, Intel Xeon).", "HSE06 single point in VASP, 4 runs (164 atoms): 1,620 to 2,258 s each on 16 vCPUs (AMD EPYC, Intel Xeon)."]}